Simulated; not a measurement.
{"formula": "Cs2Hg2NiBr8", "space_group": "C2/m", "property": "magnetic ground state among collinear orders", "method": {"name": "r²SCAN+U+rVV10 (U = 2.4 eV on Ni)", "program": "dft", "known_error": "On oxides and halides with a U in our tests, it told rightly whether a magnet has a net moment or is an antiferromagnet in 158 of 184, missed measured ordered moments by 0.3 μB on average, and gave an order to 10 of 11 that really have none. Its competing phases and elements may have used any of our builds. Put on one zero, their energies agreed within 0.13 meV per atom in nine of ten, but about one magnetic run in fifty ended in another state."}, "notes": ["The moments are spins alone, and a site's is that within a sphere whose radius is about 0.4 of its atom's shortest bond.", "A label such as Br3 counts that element's sites, in the structure's order.", "The values with spin–orbit coupling rest on a further run, with no atom moved and the spins started along c. All the others leave it out.", "In our tests on five chlorides and bromides, the gap in r²SCAN with a U was up to 1.5 eV too narrow."], "caution": "Some of these results are doubtful; see the notes after them.", "values": {"magnetic_order": "antiferromagnetic", "kind_of_order_is_decided_in_this_method": true, "net_moment_μB_per_formula_unit": 0.0, "site_moments_μB": {"Ni": [1.66, -1.66], "Br3": [0.04, -0.04]}, "with_spin_orbit": {"sizes_of_spin_moments_μB": {"Ni": 1.65}}, "without_it_on_the_same_k_points": {"sizes_of_spin_moments_μB": {"Ni": 1.66}}, "list_of_orders": [{"order": "the ground state's order (spins opposed in half of the Ni–Ni pairs at 7.22 Å and none at 9.81 Å)", "energy_meV_per_magnetic_atom": -2.3}, {"order": "spins opposed in half of the Ni–Ni pairs at 7.22 Å and all at 9.81 Å", "energy_meV_per_magnetic_atom": -2.3}, {"order": "spins opposed in all of the Ni–Ni pairs at 7.22 Å and none at 9.81 Å", "energy_meV_per_magnetic_atom": 0.0}, {"order": "spins opposed in none of the Ni–Ni pairs at 7.22 Å and all at 9.81 Å", "energy_meV_per_magnetic_atom": 0.0}, {"order": "parallel spins", "energy_meV_per_magnetic_atom": 0}]}, "structure": {"cell": {"a": 12.358, "b": 7.45, "c": 9.814, "beta": 107.48}, "sites": [["Cs", "4i", 0.4063, 0, 0.185], ["Hg", "4i", 0.135, 0, 0.3741], ["Ni", "2a", 0, 0, 0], ["Br", "4i", 0.0764, 0, 0.7249], ["Br", "4i", 0.3367, 0, 0.5181], ["Br", "8j", 0.1381, 0.2344, 0.1266]], "relaxed_in": "r²SCAN+U+rVV10 (U = 2.4 eV on Ni)", "starting_structure": "a calculated one, made by putting other elements into a structure from the Materials Project or the Crystallography Open Database and relaxing it with the learned potential PET-OMat"}, "ground_state": {"method": "r²SCAN+U+rVV10", "program": "dft", "energy_above_hull_meV_per_atom": 49}, "notes_on_the_results": {"notes": ["By their coarse meshes of k-points, the list's energies can be several meV off.", "Spins are opposed in half of the Ni–Ni pairs at 7.22 Å and in all at 7.45 Å. The spins form alternating (110) layers, 6.3 Å apart. With its spins parallel, the net moment is 2.00 μB per formula unit, which counts the spin outside the spheres too.", "This is the lowest state found from 15 collinear starts. The list's distances and energies, per Ni, are from rougher runs with fewer k-points, on one structure close to the final one. With the two compared states relaxed and with the full k-points, this state lies 2.3 meV per Ni below parallel spins. The list leaves out further states."]}}